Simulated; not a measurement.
{"film": "RhAl", "face": "RhAl(110)", "precursor": "Rh(CH2CHCH2)(CO)2", "co_reactants": ["AlH3(N(CH3)3)"], "about": "A calculated cycle of thermal atomic layer deposition (ALD), in growth on one face of the film itself, so it says nothing of nucleation on another material. Its values are calculated, and use a measurement only where they say so. The precursor and the process may never have been tried, and volatility wasn't calculated. * marks an adsorbed species, (g) a gas and (s) a solid. Formulas show which atoms are joined, and no multiple bonds.", "caveat": "In rev-vdW-DF2's tests of this slab with Cl, CO and an adatom, a finer k-mesh than the energies' moved an energy of adsorption by up to 0.04 eV (2.3%), a wider cell (where the site was the same) by 0.009 eV (0.5%), and more held layers by 0.06 eV (3.7%), where the percentages are of those energies' mean size.", "series": ["Thermal ALD on RhAl(110) with AlH3(N(CH3)3), in which the metal's precursor changes", "Thermal ALD on RhAl(110) from Rh(CH2CHCH2)(CO)2, in which the co-reactant changes", "Thermal ALD from Rh(CH2CHCH2)(CO)2 and AlH3(N(CH3)3), in which the film or its face changes"], "conditions": "Rh(CH2CHCH2)(CO)2 at 10 Pa for 2 s, then AlH3(N(CH3)3) at 100 Pa for 10 s, each followed by 5 s in vacuum.", "method": {"slab": "The slab was cut from the crystal at rev-vdW-DF2's lattice (a = 2.990 Å), and is 6.4 Å thick, with its lowest 50% of atoms held and Al and Rh outermost. In rev-vdW-DF2 it had the lowest surface energy of 8 endings of 5 low-index faces that aren't polar, each in its smallest cell, at chemical potentials midway between those of the film's equilibria with its two neighbouring solids.", "dft": "Plane-wave PAW DFT in our DFT code. Each adsorbed fragment and each step was calculated alone on a slab about 11 to 14 Å wide. Learned potentials proposed poses and paths, and rev-vdW-DF2 gave the structures and the adsorbates' harmonic vibrations. r²SCAN+rVV10, optB88-vdW and RPBE are single points on those. optB88-vdW is close kin to rev-vdW-DF2, so their agreement shows little. RPBE has no dispersion, and can leave a molecule unbound on those structures, which acts as a false barrier to its landing, so its kinetics means little for bulky precursors.", "network": "The steps were listed by rule: the loss of each ligand, the scissions of small fragments, chosen transfers of H and of ligands, and the ways to volatile products. A step outside that list may be faster. A metal complex or silane that any of our cycles doses is taken only in the pose in which it lands, even where a step makes it on the face. Some have a form that is lower by 0.2 to about 2 eV, so such a step can be far too slow. A larger ligand breaks down only by the one or two routes that a rough search with the learned potential PET-MAD found easiest, and takes H in one order. That choice matters: for one Ru precursor, adding other cycles' carbon fragments cut the growth 7 to 600 times, and the precursor's own deposition thousands of times. The co-reactant by itself runs on all this cycle's steps, which depend on the precursor's ligands, so its own deposit, and whether growth counts as self-limited, can differ greatly between cycles on one face.", "rates": "Harmonic transition-state theory, on the adsorbates' own modes less a saddle's lowest, with those under 50 cm⁻¹ raised to that, and ideal gases with their full entropy. There's no tunnelling, and equivalent paths count once. Diffusion and a molecule's landing in its adsorbed state are assumed to have no barrier. An atom joins or leaves a solid, with no barrier, as a bare adatom. On a flat face a lone one usually lies well above the solid, so the last ligand may leave more easily at a real step or island. A metal atom can also do so with one of the face's O, as at a kink, and in a further run with one halogen. Either can give etching, which may or may not be real. Where DFT's layers of a compound film's own elements, or of Al or Zn, gather into islands, atoms also pass straight between those and the solids, which can speed etching as well as growth, though a step's values are a lone adatom's. Other atoms first have to leave theirs.", "simulation": "Our own mean-field rate equations, with 15 sites a nm² and nothing fitted to measurements, ran from the clean face for up to 100 cycles. Residues can go on building up for thousands, so even a growth that isn't marked as still changing may later fall, or stop. By-products never return, one with a metal, Si or B but no C or H leaves no faster than its vapour pressure in that functional allows (where it isn't also a reactant, and the calculated solids and 100 Pa of O2 can make it up; RPBE's is often many powers of ten above the others', and can give false etching), and the face keeps its structure. In a cycle, residues stay on top and block the face, and a solid that their chemical potentials favour is only noted. The precursor was also run by itself, on the steps that all its cycles on this face share, and once more with its metal's carbides, nitrides, oxides and phosphides free to grow and one atomic layer of the film within reach. Any carbon of its own can also become graphite, with no barrier, in a third such run, and in no other. In those three its own O, and its N except on a nitride, are crowded as its other fragments are. No other solid has a surface of its own, so the model can miss the growth of an oxide that ends a real window. The cycles ended sooner only where they repeated exactly, or were very slow to integrate. Any others are marked as still changing if their deposit varied by over 5% plus 0.005 atoms a nm² in the last 30, unless they swing. A swing's mean can depend on the time steps. The metal and each calculated compound of the film's two elements can grow, with no barrier to nucleation or to mixing, though a bare metal atom reaches a compound only through its pure solid, and one atomic layer of the earlier film can react in each cycle, or in the whole of a reactant's run by itself. Many windows rest on that depth. Bare foreign adatoms that are under 1e-20 a site name no solid, unless the face also holds islands of them, or bare carbon chains.", "crowding": "A fragment's binding weakens as in DFT's layers of it, or of one with the same two or more atoms other than H, and steeply beyond the densest, which a small cell can make too sharp for a large ligand. Any other, and NH3, is raised by the layer's spreading pressure times its van der Waals footprint, and if it's volatile by at most its binding. Any attraction in DFT's layers is left out, unless single atoms gather into islands. A gas with a calculated vapour pressure counts as volatile above 1e-4 Pa, a sharp switch that can itself start or stop the growth. Only this cycle's own layers lend their curves, so another cycle on this face may crowd the same fragment differently. A molecule that may lie on top of the layer takes almost no room, so one that evaporates slowly can pile up past a layer. A metal complex's saddle is raised as its reactants are, and any other by the mean of its two sides. There are no hydrogen bonds between unlike species, so NH3 and H2O are hindered too much. In 5678 of our rev-vdW-DF2 calculations of a fragment or a saddle in a layer of another, made after this rule was chosen, the mean rise was 0.52 eV, and 0.80 eV by this rule, whose mean error was 0.50 eV (77% of the rises' mean size). 40% of those layers were of O, CO, Cl or F, and 75% on pure metals. A full layer can jam, since a step's products need their whole size in it, which can give a false lack of growth. Growth can be very sensitive to those sizes: making one residue 7% smaller cut one cycle's a hundredfold, and giving fragments that differ only in H their own sizes, in place of one, moved some onsets by over 200 K, in several functionals alike. The model also assumes that H crowds only H, that bare metal atoms crowd only each other, that a co-reactant's own O, N, halogen, Si, B, Al or Zn species crowd only each other (but for O beside a halide or oxide precursor), and that all the rest crowd each other. In DFT's layers those groups do crowd each other. The assumption stands in for a real layer's defects and for reactions on top of it, so the groups' amounts can add up to more than a real face holds. One further run has a single group. Where a layer was calculated in two cells, and its lone fragment binds more strongly in the wider one than in the narrower, that gain is left out, as is any smaller repulsion. Once off its Al, the alane's amine is crowded with the precursor's residues, on its own layer's curve, but is raised by at most its binding."}, "checks_against_measurements": ["This model missed our pass mark against published processes (70% of each outcome right, and temperatures within 50 K, better than guessing their median and 75% in order). So did an earlier version, whose cases guided its changes. It ran at its own doses, on flat faces, and is fitted to no case, but wasn't built blind to any. Growth counted, self-limited or not, at any temperature that the paper tried, unless one foreign solid stayed favoured. The figures are rev-vdW-DF2's. Its new cases are too few for a pass. Of 6 processes that grew the metal, it grew it in 3, but all of those are just old cases with one more dose. In 6 that grew an oxide or a nitride, it grew no metal, but nothing else either. For 7 precursors, its temperatures of decomposition were a mean 219 K from the published ones (42% of the absolute temperature; +162 K with its sign), or 120 K (23%; +40 K) if their carbon can become graphite, against 85 K for guessing their median. Many of the published ones are only upper bounds, and one is disputed. On the old cases, which are no test of the changes, it grew the metal in 19 of the 24 that did (RPBE in 4, and rev-vdW-DF2 in 2 if every adsorbate crowds every other), and wrongly in 3 of the 11 that didn't. It was off by 78 K (16%; +58 K) in 18 lowest reported temperatures of growth, against 47 K for guessing, and by 267 K (50%; +255 K) in 8 of decomposition, or 126 K (24%; +37 K) with graphite, against 86 K. Temperatures outside 50 to 650 °C count as those ends, and without graphite 9 of the 15 precursors didn't decompose below 650 °C. Most of the processes that grew the metal burn the ligands of Ru, Rh or Ir, and none confirms the model's growth from a chloride, or of a silicide or an aluminide.", "Against the tabulated enthalpies of 26 whole reactions of 12 precursors (halides, carbonyls and RuO₄), for each molecule of precursor, the mean absolute error was 1.57 eV (47% of the mean size) in rev-vdW-DF2, 1.59 (47%) in r²SCAN+rVV10, 1.94 (57%) in optB88-vdW and 1.76 (52%) in RPBE. Every one was too far uphill in every method, so the methods' spread doesn't show this error. VASP repeated three of them in all but RPBE, and was a further 0.05 to 0.36 eV uphill (2% to 13% of the error). In rev-vdW-DF2, 93 differences between them of over 0.3 eV (5.1 on average) were 15% off, and 95% had the right sign. So rev-vdW-DF2 missed our pass mark (0.5 eV and 15%). For 3 that burn two precursors' ligands, the mean absolute error was 5.53 eV (8.9% of the mean size) in rev-vdW-DF2, 4.46 (7.1%) in r²SCAN+rVV10, 5.67 (9.1%) in optB88-vdW and 4.88 (7.8%) in RPBE. So rev-vdW-DF2 missed our pass mark (the same).", "Against 15 barriers of small molecules on Ru, Rh, Ir and NiAl, derived from measurements (three are those of functionals that match molecular beams, one of them RPBE), the mean absolute error was 0.41 eV (46% of the mean size) in rev-vdW-DF2, 0.50 (55%) in r²SCAN+rVV10, 0.35 (39%) in optB88-vdW and 0.16 (18%) in RPBE. On average rev-vdW-DF2 put the 7 from the gas 0.56 eV (77%) too low, the 5 splittings on the surface 0.29 eV (31%) too low and the 3 recombinations 0.28 eV (22%) too high. In rev-vdW-DF2, 29 differences between them of over 0.2 eV (0.87 on average) were 58% off, and 86% had the right sign. So rev-vdW-DF2 missed our pass mark (0.2 eV and 25%, with differences under 50% off and 85% right in sign). RPBE met it. Trends between faces are barely tested. No measured case had a halogen, a precursor or a large ligand, or was on Mo or a silicide.", "Against 9 binding energies of H, O and small molecules on Ru, Rh and Ir, derived from measurements, the mean absolute error was 0.33 eV (29% of the mean size) in rev-vdW-DF2, 0.49 (43%) in r²SCAN+rVV10, 0.33 (29%) in optB88-vdW and 0.29 (25%) in RPBE. In rev-vdW-DF2, all of them were too strong. RPBE's error is mostly that of NH₃ and two alkanes, which it binds too weakly or not at all. In rev-vdW-DF2, 7 differences between them of over 0.2 eV (0.61 on average) were 25% off, and 100% had the right sign. So rev-vdW-DF2 missed our pass mark (0.2 eV and 25%, with differences under 50% off and 85% right in sign). Trends between faces are barely tested. No measured case had a halogen, a precursor or a large ligand, or was on Mo or a compound."], "this_network": {"fragments": 88, "steps": {"with a saddle": 139, "with an estimated top": 1}, "layers": 20}, "how_steps_are_given": "Each functional's list is the reaction energy and the barrier (electronic, in eV), and log10 of the rate constant per second at 200, 300 and 400 °C. All are for the bare face, and count from reactants that lie apart, so crowding changes them. A rate is the constant times each reactant's coverage, and a landing's is for one site at its dose's pressure. The bonds and the prefactor are rev-vdW-DF2's, and the prefactor goes with the electronic barrier at 300 °C. The lists of fastest steps rank only scissions, chosen transfers and desorption, and not additions or most other reverse steps, which may be faster.", "cycle": {"simulation": "rev-vdW-DF2's at 50 °C", "outcome": "growth; the co-reactant by itself, from the clean face, goes on depositing its own metal", "its last cycle's balance for each Rh atom, to two figures, without traces but with side reactions, which an endless supply of gas can make huge": "1.9 AlH3(N(CH3)3)(g) + Rh(CH2CHCH2)(CO)2(g) → RhAl(s) + 0.81 AlH2(CH2CHCH2)(g) + 1.9 N(CH3)3(g) + 0.18 CH3CHCH2(g) + 2 CO(g) + 1.9 H2(g)", "doubt": "For its gases to leave at 50 °C, the model's crowding has to weaken their binding: AlH2(CH2CHCH2)'s by at least 2.0 eV. On a real face they may stay, or react in another way.", "route": "One closed route along that cycle's net flows, for one unit of RhAl. Others run beside it, so its net reaction needn't be the balance.", "net": {"reaction": "2 AlH3(N(CH3)3)(g) + Rh(CH2CHCH2)(CO)2(g) → RhAl(s) + AlH2(CH2CHCH2)(g) + 2 N(CH3)3(g) + 2 CO(g) + 2 H2(g)", "electronic energy, and free energy at 200, 300 and 400 °C with each gas at 1 bar, in eV": {"rev-vdW-DF2": [-0.17, -2.9, -3.42, -3.93], "r²SCAN+rVV10": [-0.21, -2.94, -3.45, -3.97], "optB88-vdW": [0.04, -2.69, -3.2, -3.72], "RPBE": [-0.47, -3.19, -3.71, -4.22]}, "agreement": "The functionals agree on the sign at 300 °C, where they differ by up to 0.51 eV, or 15% of its mean size.", "by_other_methods": {"about": "Enthalpy at 298 K, partly from measurement. The gases and the solid's free atoms are in each method, in Gaussians, with rev-vdW-DF2's vibrations. The atoms condense by their elements' measured enthalpies of sublimation (CRC Handbook, 2000), and a compound forms from its elements in rev-vdW-DF2. It has no spin–orbit coupling, whose lowering of a heavy atom would put deposition further downhill. No rate or simulation uses it. Against the tabulated enthalpies of 12 reductions of gaseous halides and oxides by H₂, the mean absolute error was 0.46 eV (20% of the mean size) in ωB97M-V, 0.55 (23%) in ωB97M(2) and 0.35 (15%) in CCSD(T). So ωB97M-V missed our pass mark (0.5 eV and 15%). On the 26 reactions by which the slabs' methods were checked, the mean absolute error was 0.72 eV (21% of the mean size) in ωB97M-V, 0.85 (25%) in ωB97M(2) and 0.32 (9.4%) in CCSD(T). On the 3 that burn ligands, the mean absolute error was 1.68 eV (2.7% of the mean size) in ωB97M-V, 1.68 (2.7%) in ωB97M(2) and 0.32 (2.1%) in CCSD(T) (on the 1 that gave a value). No scored case had Rh or Ir.", "enthalpy_at_25_°C_eV": {"CCSD(T)": -0.67, "ωB97M-V": -1.1, "ωB97M(2)": -0.4}}}, "doses": [{"dose": "Rh(CH2CHCH2)(CO)2", "sum": "Rh(CH2CHCH2)(CO)2(g) + 2 Al* → RhAl(s) + Al(CH2CHCH2)* + 2 CO(g)", "steps": [{"step": "Rh(CH2CHCH2)(CO)2(g) → Rh(CH2CHCH2)(CO)2*", "rev-vdW-DF2": [-2.96, 0.0, 3.8, 3.7, 3.7], "r²SCAN+rVV10": [-3.33, 0.0, 3.8, 3.7, 3.7], "optB88-vdW": [-2.89, 0.0, 3.8, 3.7, 3.7], "RPBE": [-1.47, 0.0, 3.8, 3.7, 3.7]}, {"step": "Rh(CH2CHCH2)(CO)2* → Rh(CO)2* + CH2CHCH2*", "rev-vdW-DF2": [-0.3, 0.53, 8.6, 9.5, 10.1], "r²SCAN+rVV10": [-0.29, 0.51, 8.8, 9.6, 10.2], "optB88-vdW": [-0.26, 0.51, 8.8, 9.6, 10.2], "RPBE": [-0.15, 0.77, 6.0, 7.3, 8.3], "bonds_at_the_saddle": "Rh–C 2.81 Å", "log10_prefactor": 14.1}, {"step": "Rh(CO)2* → Rh(CO)* + CO*", "rev-vdW-DF2": [0.37, 0.65, 6.3, 7.5, 8.4], "r²SCAN+rVV10": [0.34, 0.61, 6.8, 8.0, 8.8], "optB88-vdW": [0.32, 0.63, 6.5, 7.7, 8.5], "RPBE": [0.16, 0.62, 6.7, 7.8, 8.6], "bonds_at_the_saddle": "Rh–C 2.63 Å", "log10_prefactor": 13.3}, {"step": "Rh(CO)* → Rh* + CO*", "rev-vdW-DF2": [0.17, 0.42, 8.1, 8.8, 9.4], "r²SCAN+rVV10": [0.16, 0.38, 8.6, 9.2, 9.7], "optB88-vdW": [0.18, 0.46, 7.7, 8.5, 9.1], "RPBE": [0.15, 0.56, 6.6, 7.6, 8.4], "bonds_at_the_saddle": "Rh–C 2.50 Å", "log10_prefactor": 12.6}, {"step": "CO* → CO(g)", "times": "2", "rev-vdW-DF2": [1.88, 1.88, -3.6, -0.3, 2.0], "r²SCAN+rVV10": [2.06, 2.06, -5.5, -1.9, 0.7], "optB88-vdW": [1.81, 1.81, -2.9, 0.3, 2.5], "RPBE": [1.52, 1.52, 0.2, 2.9, 4.7], "log10_prefactor": 16.3}, {"step": "Rh* → Rh(s)", "reaction_energy_eV": {"rev-vdW-DF2": -1.04, "r²SCAN+rVV10": -1.07, "optB88-vdW": -0.93, "RPBE": -0.76}}, {"step": "Al* + CH2CHCH2* → Al(CH2CHCH2)*", "rev-vdW-DF2": [0.05, 0.66, 5.7, 6.9, 7.7], "r²SCAN+rVV10": [0.02, 0.68, 5.5, 6.7, 7.6], "optB88-vdW": [-0.08, 0.65, 5.9, 7.0, 7.8], "RPBE": [-0.44, 0.72, 5.1, 6.3, 7.2], "bonds_at_the_saddle": "Al–C 2.92 Å", "log10_prefactor": 12.7}, {"step": "2/9 Rh(s) + Al* → 1/9 Rh2Al9(s)", "times": "9/2", "reaction_energy_eV": {"rev-vdW-DF2": -0.01, "r²SCAN+rVV10": -0.07, "optB88-vdW": 0.0, "RPBE": -0.24}}, {"step": "1/7 Rh2Al9(s) → 2/7 RhAl(s) + Al*", "times": "7/2", "reaction_energy_eV": {"rev-vdW-DF2": -0.42, "r²SCAN+rVV10": -0.42, "optB88-vdW": -0.44, "RPBE": -0.2}}]}, {"dose": "AlH3(N(CH3)3)", "sum": "2 AlH3(N(CH3)3)(g) + Al(CH2CHCH2)* → AlH2(CH2CHCH2)(g) + 2 Al* + 2 N(CH3)3(g) + 2 H2(g)", "steps": [{"step": "AlH3(N(CH3)3)(g) → AlH3(N(CH3)3)*", "times": "2", "rev-vdW-DF2": [-3.18, 0.0, 4.9, 4.9, 4.9], "r²SCAN+rVV10": [-3.62, 0.0, 4.9, 4.9, 4.9], "optB88-vdW": [-3.03, 0.0, 4.9, 4.9, 4.9], "RPBE": [-2.24, 0.0, 4.9, 4.9, 4.9]}, {"step": "AlH3(N(CH3)3)* → AlH2(N(CH3)3)* + H*", "times": "2", "rev-vdW-DF2": [-0.02, 0.06, 12.9, 13.0, 13.0], "r²SCAN+rVV10": [-0.01, 0.07, 12.9, 12.9, 13.0], "optB88-vdW": [0.0, 0.08, 12.7, 12.8, 12.9], "RPBE": [-0.02, 0.07, 12.9, 13.0, 13.0], "bonds_at_the_saddle": "Al–H 2.53 Å", "log10_prefactor": 13.5}, {"step": "AlH2(N(CH3)3)* → AlH(N(CH3)3)* + H*", "times": "2", "rev-vdW-DF2": [-0.12, 0.07, 12.7, 12.8, 12.9], "r²SCAN+rVV10": [-0.23, 0.08, 12.6, 12.7, 12.8], "optB88-vdW": [0.01, 0.09, 12.5, 12.6, 12.7], "RPBE": [-0.09, 0.07, 12.7, 12.8, 12.9], "bonds_at_the_saddle": "Al–H 2.63 Å", "log10_prefactor": 13.4}, {"step": "AlH(N(CH3)3)* → Al(N(CH3)3)* + H*", "times": "2", "rev-vdW-DF2": [-0.22, 0.03, 13.0, 13.1, 13.1], "r²SCAN+rVV10": [-0.21, 0.04, 13.0, 13.1, 13.1], "optB88-vdW": [-0.2, 0.05, 13.0, 13.1, 13.1], "RPBE": [-0.23, 0.03, 13.0, 13.1, 13.1], "bonds_at_the_saddle": "Al–H 2.42 Å", "log10_prefactor": 13.4}, {"step": "Al(N(CH3)3)* → Al* + N(CH3)3*", "times": "2", "rev-vdW-DF2": [0.44, 1.06, 2.7, 4.6, 5.9], "r²SCAN+rVV10": [0.62, 1.3, 0.2, 2.5, 4.1], "optB88-vdW": [0.38, 1.01, 3.3, 5.1, 6.3], "RPBE": [0.79, 1.06, 2.7, 4.6, 5.9], "bonds_at_the_saddle": "Al–N 3.48 Å", "log10_prefactor": 13.9}, {"step": "N(CH3)3* → N(CH3)3(g)", "times": "2", "rev-vdW-DF2": [1.03, 1.03, 6.7, 8.4, 9.5], "r²SCAN+rVV10": [1.13, 1.13, 5.6, 7.5, 8.8], "optB88-vdW": [1.12, 1.12, 5.7, 7.6, 8.8], "RPBE": [0.12, 0.12, 13.0, 13.1, 13.1], "log10_prefactor": 17.4}, {"step": "Al(CH2CHCH2)* + H* → AlH(CH2CHCH2)*", "rev-vdW-DF2": [0.08, 0.1, 12.1, 12.3, 12.5], "r²SCAN+rVV10": [0.05, 0.09, 12.3, 12.5, 12.6], "optB88-vdW": [0.06, 0.1, 12.2, 12.4, 12.5], "RPBE": [0.06, 0.1, 12.2, 12.4, 12.5], "bonds_at_the_saddle": "Al–H 2.54 Å", "log10_prefactor": 13.2}, {"step": "AlH(CH2CHCH2)* + H* → AlH2(CH2CHCH2)*", "rev-vdW-DF2": [0.14, 0.16, 11.6, 11.9, 12.1], "r²SCAN+rVV10": [0.13, 0.15, 11.6, 12.0, 12.2], "optB88-vdW": [0.13, 0.16, 11.6, 11.9, 12.1], "RPBE": [0.12, 0.15, 11.7, 12.0, 12.2], "bonds_at_the_saddle": "Al–H 2.46 Å", "log10_prefactor": 13.3}, {"step": "AlH2(CH2CHCH2)* → AlH2(CH2CHCH2)(g)", "rev-vdW-DF2": [3.23, 3.23, -17.2, -11.4, -7.3], "r²SCAN+rVV10": [3.65, 3.65, -21.7, -15.1, -10.5], "optB88-vdW": [3.08, 3.08, -15.6, -10.0, -6.2], "RPBE": [2.44, 2.44, -8.8, -4.4, -1.4], "log10_prefactor": 17.0}, {"step": "2 H* → H2*", "times": "2", "rev-vdW-DF2": [0.47, 0.48, 7.8, 8.9, 9.7], "r²SCAN+rVV10": [0.49, 0.49, 7.6, 8.8, 9.6], "optB88-vdW": [0.45, 0.48, 8.0, 9.1, 9.9], "RPBE": [0.43, 0.45, 8.3, 9.3, 10.0], "bonds_at_the_saddle": "H–H 1.18 Å", "log10_prefactor": 13.2}, {"step": "H2* → H2(g)", "times": "2", "rev-vdW-DF2": [0.52, 0.52, 9.4, 10.3, 10.9], "r²SCAN+rVV10": [0.71, 0.71, 7.3, 8.5, 9.4], "optB88-vdW": [0.41, 0.41, 10.5, 11.2, 11.6], "RPBE": [0.3, 0.3, 11.7, 12.1, 12.5], "log10_prefactor": 14.8}]}]}, "competing_reactions": {"fastest_steps_of_each_reactant_and_ligand": {"Rh(CH2CHCH2)(CO)2*": [{"step": "Rh(CH2CHCH2)(CO)2* → Rh(CH2CHCH2)(CO)* + CO*", "rev-vdW-DF2": [-0.41, 0.28, 10.0, 10.5, 10.9], "r²SCAN+rVV10": [-0.46, 0.27, 10.1, 10.6, 11.0], "optB88-vdW": [-0.42, 0.26, 10.2, 10.7, 11.1], "RPBE": [-0.52, 0.2, 10.9, 11.3, 11.5], "bonds_at_the_saddle": "Rh–C 2.88 Å", "log10_prefactor": 13.0}, {"step": "Rh(CH2CHCH2)(CO)2* → Rh(CO)2* + CH2CHCH2*", "values": "as above"}, {"step": "Rh(CH2CHCH2)(CO)2* + H* → Rh(CO)2* + CH3CHCH2*", "note": "Its top is the highest of several saddles.", "rev-vdW-DF2": [-0.18, 0.76, 4.7, 6.1, 7.1], "r²SCAN+rVV10": [-0.12, 0.84, 3.9, 5.4, 6.5], "optB88-vdW": [-0.23, 0.78, 4.5, 6.0, 7.0], "RPBE": [-0.22, 0.97, 2.5, 4.3, 5.6], "bonds_at_the_saddle": "Rh–C 2.26 Å, C–H 1.65 Å", "log10_prefactor": 12.8}, {"step": "Rh(CH2CHCH2)(CO)2* → Rh(CH2CHCH2)(CO)2(g)", "rev-vdW-DF2": [2.96, 2.96, -12.1, -6.8, -3.1], "r²SCAN+rVV10": [3.33, 3.33, -16.1, -10.0, -5.8], "optB88-vdW": [2.89, 2.89, -11.4, -6.2, -2.6], "RPBE": [1.47, 1.47, 3.7, 6.3, 8.1], "log10_prefactor": 19.2}], "AlH3(N(CH3)3)*": [{"step": "AlH3(N(CH3)3)* → AlH2(N(CH3)3)* + H*", "values": "as above"}, {"step": "AlH3(N(CH3)3)* → AlH3* + N(CH3)3*", "rev-vdW-DF2": [0.31, 0.9, 5.1, 6.7, 7.8], "r²SCAN+rVV10": [0.36, 0.99, 4.2, 5.9, 7.1], "optB88-vdW": [0.31, 0.89, 5.2, 6.8, 7.9], "RPBE": [0.46, 0.81, 6.0, 7.4, 8.4], "bonds_at_the_saddle": "Al–N 3.93 Å", "log10_prefactor": 14.6}, {"step": "AlH3(N(CH3)3)* → AlH3(N(CH3)3)(g)", "rev-vdW-DF2": [3.18, 3.18, -16.0, -10.3, -6.3], "r²SCAN+rVV10": [3.62, 3.62, -20.8, -14.2, -9.6], "optB88-vdW": [3.03, 3.03, -14.4, -9.0, -5.2], "RPBE": [2.24, 2.24, -6.0, -2.0, 0.8], "log10_prefactor": 17.7}], "CH2CHCH2*": [{"step": "CH2CHCH2* → CH2CHCH* + H*", "rev-vdW-DF2": [0.54, 1.05, 3.1, 4.8, 6.0], "r²SCAN+rVV10": [0.45, 1.0, 3.7, 5.3, 6.4], "optB88-vdW": [0.61, 1.13, 2.3, 4.1, 5.4], "RPBE": [0.67, 1.18, 1.8, 3.7, 5.1], "bonds_at_the_saddle": "C–H 1.65 Å", "log10_prefactor": 14.1}], "CO*": [{"step": "CO* → CO(g)", "values": "as above"}, {"step": "CO* → C* + O*", "rev-vdW-DF2": [1.41, 2.69, -16.0, -11.1, -7.7], "r²SCAN+rVV10": [1.41, 2.88, -17.9, -12.7, -9.0], "optB88-vdW": [1.26, 2.67, -15.8, -10.9, -7.5], "RPBE": [1.98, 3.08, -20.1, -14.5, -10.6], "bonds_at_the_saddle": "C–O 1.78 Å", "log10_prefactor": 12.6}], "N(CH3)3*": [{"step": "N(CH3)3* → N(CH3)3(g)", "values": "as above"}, {"step": "N(CH3)3* → CH3N(CH2)CH3* + H*", "rev-vdW-DF2": [-0.01, 0.79, 5.5, 6.7, 7.6], "r²SCAN+rVV10": [-0.11, 0.76, 5.9, 7.1, 7.9], "optB88-vdW": [0.11, 0.93, 4.0, 5.5, 6.5], "RPBE": [0.23, 0.99, 3.4, 5.0, 6.1], "bonds_at_the_saddle": "C–H 1.53 Å", "log10_prefactor": 13.7}]}, "the_precursor_alone": {"about": "One dose and purge of the precursor on the clean face at 400 °C, in rev-vdW-DF2's simulation.", "gases_given_off_less_taken_up_per_nm2": {"CO(g)": 9.9, "H2(g)": 5.1, "Rh(CH2CHCH2)(CO)2(g)": -5.0, "C2H2(g)": 0.96, "CH3CHCH2(g)": 0.77}, "left_on_each_nm2": {"CH2CCH*": 2.7, "C2*": 1.3, "Rh*": 0.51}, "one_of_its_routes": "Rh(CH2CHCH2)(CO)2(g) → Rh(s) + CH2CCH* + 2 CO(g) + H2(g)", "steps": [{"step": "Rh(CH2CHCH2)(CO)2(g) → Rh(CH2CHCH2)(CO)2*", "values": "as above"}, {"step": "Rh(CH2CHCH2)(CO)2* → Rh(CO)2* + CH2CHCH2*", "values": "as above"}, {"step": "Rh(CO)2* → Rh(CO)* + CO*", "values": "as above"}, {"step": "CH2CHCH2* → CH2CHCH* + H*", "values": "as above"}, {"step": "CH2CHCH* → CH2CCH* + H*", "rev-vdW-DF2": [-0.43, 0.82, 5.6, 6.9, 7.9], "r²SCAN+rVV10": [-0.51, 0.85, 5.4, 6.7, 7.6], "optB88-vdW": [-0.33, 0.89, 4.9, 6.3, 7.3], "RPBE": [-0.35, 0.94, 4.4, 5.9, 7.0], "bonds_at_the_saddle": "C–H 1.49 Å", "log10_prefactor": 14.1}, {"step": "Rh(CO)* → Rh* + CO*", "values": "as above"}, {"step": "CO* → CO(g)", "times": "2", "values": "as above"}, {"step": "2 H* → H2*", "values": "as above"}, {"step": "H2* → H2(g)", "values": "as above"}, {"step": "Rh* → Rh(s)", "values": "as above"}]}, "by_thermodynamics": {"about": "Each reactant's most favourable overall reaction by itself or with the film, whatever its rate, among the calculated solids and this network's gases, by rev-vdW-DF2's free energy at 300 °C.", "Rh(CH2CHCH2)(CO)2": {"reaction": "4/3 RhAl(s) + Rh(CH2CHCH2)(CO)2(g) → 2/3 Al2O3(s) + 7/3 Rh(s) + 15/4 C(s) + 5/4 CH4(g)", "electronic energy, and free energy at 200, 300 and 400 °C with each gas at 1 bar, in eV": {"rev-vdW-DF2": [-6.98, -6.38, -6.26, -6.13], "r²SCAN+rVV10": [-7.45, -6.85, -6.73, -6.6], "optB88-vdW": [-7.31, -6.71, -6.59, -6.46], "RPBE": [-4.57, -3.97, -3.85, -3.72]}, "agreement": "The functionals agree on the sign at 300 °C, where they differ by up to 2.88 eV, or 49% of its mean size."}, "AlH3(N(CH3)3)": {"reaction": "AlH3(N(CH3)3)(g) → AlN(s) + 3 CH4(g)", "electronic energy, and free energy at 200, 300 and 400 °C with each gas at 1 bar, in eV": {"rev-vdW-DF2": [-4.87, -5.97, -6.21, -6.44], "r²SCAN+rVV10": [-5.29, -6.39, -6.63, -6.86], "optB88-vdW": [-4.94, -6.04, -6.27, -6.5], "RPBE": [-4.98, -6.09, -6.32, -6.55]}, "agreement": "The functionals agree on the sign at 300 °C, where they differ by up to 0.42 eV, or 7% of its mean size."}}, "decomposition_in_the_gas": {"method": "Single points in Gaussian bases in our DFT code, on PBE0-D3(BJ) structures, for the single steps that a search with the learned potential OrbMol-v2 found likeliest. Saddles have transition-state theory's rates, and bonds that break without one a ceiling, from rejoining at every collision. The rates are for 10 Pa of the vapour in 100 Pa of N2, and are forward ones alone, so less is lost where the products rejoin. Surfaces, chains and routes of several steps aren't counted, and can be far faster. Against 5 measured rates of silanes' and aluminium alkyls' eliminations at high pressure, the rates were off by a mean factor of 18.1 in ωB97M-V, 19.8 in PBE0-D3(BJ) and 86.0 in r²SCAN-D4. As free-energy barriers, in ωB97M-V, 8 differences between them of over 0.2 eV (0.68 on average) were 29% off, and 100% had the right sign. So ωB97M-V missed our pass mark (tenfold, with differences under 50% off and 85% right in sign). No transition metal's rate was checked, nor the slowing at low pressure. These rates aren't in the simulation.", "Rh(CH2CHCH2)(CO)2": {"fastest_at_400_°C": "Rh(CH2CHCH2)(CO)2 → Rh(CH2CHCH2)(CO) + CO", "log10 of a ceiling on the calculated channels' forward rate per second at 200, 300 and 400 °C": {"ωB97M-V": [-1.3, 1.8, 3.7], "PBE0-D3(BJ)": [-3.8, 0.0, 2.5], "r²SCAN-D4": [-5.3, -1.3, 1.5], "ωB97M(2)": [-3.3, 0.4, 2.8], "CCSD(T)": [-2.2, 1.2, 3.3]}}, "AlH3(N(CH3)3)": {"fastest_at_400_°C": "AlH3(N(CH3)3) → AlH3 + N(CH3)3", "log10 of a ceiling on the calculated channels' forward rate per second at 200, 300 and 400 °C": {"ωB97M-V": [2.3, 4.2, 5.3], "PBE0-D3(BJ)": [2.3, 4.2, 5.3], "r²SCAN-D4": [2.0, 4.1, 5.2], "ωB97M(2)": [2.2, 4.2, 5.3], "CCSD(T)": [2.1, 4.1, 5.3]}}}}, "simulated_growth": {"about": "Simulated every 25 °C. Growth is the metal's atoms a nm² in the last cycle, and counts from 0.15. It's unlimited, as in chemical vapour deposition, if it's over 30 or if a dose of the precursor by itself still deposits over a quarter as much after 200 to 1,900 s of it, on the shared steps, which lack any traps or routes that this cycle's add. That deposit may then still be changing, by tenfold or more. What one reactant deposits otherwise is named at about that share, and etching is a net loss of the metal. Such rates assume an endless supply of gas. Self-limited growth needn't be saturated, since the cycle may clear the residues that stop a reactant by itself. A window is where growth is self-limited, the metal's share of the deposit is within 9 at.% of the film's, the precursor doesn't go on depositing with its residues, and no foreign solid is named. One is named only if it's favoured at the end of every dose (in unlimited growth, of the precursor's), among the elements and the incomplete set of compounds, nearly all binary, that were calculated. The face also has to hold over one atom a nm² of each of its foreign elements, even if only in whole ligands, so a solid may be favoured within a window too. Of several, the one that gains most for each of its atoms is named, though another may be more stable. All four functionals put every checked deposition from a halide, a carbonyl or RuO4 too far uphill, by about half of its enthalpy's mean size, so a lack of growth, or etching, may be false even where they agree.", "doubt": "The precursor's carbon has no sink in the model's main runs, so any that stays shuts the face, and limits the growth by assumption. A lack of deposition by the precursor alone, or a window's upper end, is therefore no sign that it's stable. In the other limit, if its carbon can also become graphite with no barrier, which may be too easy, the precursor alone first goes on depositing at 375 °C in rev-vdW-DF2. Only bare C atoms and chains become graphite, so any other fragments can jam the face, and delay that by over 100 K. At 225 °C in r²SCAN+rVV10 the cycles don't settle, but swing, and their mean is given. Such swings need the model's uniform layer, and may not be real. In rev-vdW-DF2 at 175 to 400 °C a dose converts or removes nearly all of the main solid in the one layer within reach, so with a deeper reach it might go on.", "rev-vdW-DF2": {"outcomes": {"50 °C": "growth; the co-reactant by itself, from the clean face, goes on depositing its own metal", "75 to 100 °C": "growth, off the film's composition, with solid C favoured; the co-reactant by itself, from the clean face, goes on depositing its own metal", "125 to 150 °C": "the cycles deposit an excess of the co-reactant's metal, off the film's composition, with solid C favoured; the co-reactant by itself, from the clean face, goes on depositing its own metal", "175 to 200 °C": "the cycles deposit an excess of the co-reactant's metal, off the film's composition, with solid C favoured; a dose converts or removes nearly all of the main solid within reach, so the amounts may depend on that assumed depth; the co-reactant by itself, from the clean face, goes on depositing its own metal", "225 °C": "the cycles deposit an excess of the co-reactant's metal, off the film's composition, with solid AlN favoured; a dose converts or removes nearly all of the main solid within reach, so the amounts may depend on that assumed depth; the co-reactant by itself, from the clean face, goes on depositing its own metal", "250 to 650 °C": "the cycles deposit an excess of the co-reactant's metal, off the film's composition, with solid C favoured; a dose converts or removes nearly all of the main solid within reach, so the amounts may depend on that assumed depth; the co-reactant by itself, from the clean face, goes on depositing its own metal"}, "°C": [100, 150, 200, 250, 300, 350, 400], "Rh in a cycle": [1.7, 3.2, 4.9, 6.3, 5.8, 5.7, 6.5], "Al in a cycle": [24, 970, 18000, 190000, 1400000, 7000000, 11000000], "Rh from the precursor alone, with no sink for its carbon": [0, 0, 0, 0, 0, 0.023, 0.025], "Rh from the precursor alone, if its residues can form solids, and its carbon graphite, with no barrier": [0, 0, 0, 0, 0, 0.028, 5.0], "atoms from AlH3(N(CH3)3) alone, in one dose after a long exposure of the clean face": [24, 970, 18000, 190000, 1400000, 7000000, 11000000], "still_changing_in_the_last_cycle": "100 to 150 °C", "C left in broken ligands by its first dose": [0.21, 5.2, 6.9, 12, 12, 12, 11]}, "r²SCAN+rVV10": {"outcomes": {"50 to 75 °C": "no growth of RhAl", "100 °C": "no growth of RhAl, with solid C favoured", "125 °C": "no growth of RhAl, with solid C favoured; the co-reactant by itself, from the clean face, goes on depositing its own metal", "150 °C": "the cycles deposit an excess of the co-reactant's metal, with solid C favoured; the co-reactant by itself, from the clean face, goes on depositing its own metal", "175 °C": "growth, off the film's composition, with solid C favoured; the co-reactant by itself, from the clean face, goes on depositing its own metal", "200 to 225 °C": "the cycles deposit an excess of the co-reactant's metal, off the film's composition, with solid C favoured; the co-reactant by itself, from the clean face, goes on depositing its own metal", "250 to 275 °C": "the cycles deposit an excess of the co-reactant's metal, off the film's composition, with solid C favoured; a dose converts or removes nearly all of the main solid within reach, so the amounts may depend on that assumed depth; the co-reactant by itself, from the clean face, goes on depositing its own metal", "300 to 400 °C": "the cycles deposit an excess of the co-reactant's metal, off the film's composition, with solid AlN favoured; a dose converts or removes nearly all of the main solid within reach, so the amounts may depend on that assumed depth; the co-reactant by itself, from the clean face, goes on depositing its own metal", "425 to 650 °C": "the cycles deposit an excess of the co-reactant's metal, off the film's composition, with solid C favoured; a dose converts or removes nearly all of the main solid within reach, so the amounts may depend on that assumed depth; the co-reactant by itself, from the clean face, goes on depositing its own metal"}, "°C": [100, 150, 200, 250, 300, 350, 400], "Rh in a cycle": [0, 0.11, 0.35, 5.3, 6.7, 6.2, 6.2], "Al in a cycle": [0.034, 1.8, 53, 970, 11000, 82000, 470000], "Rh from the precursor alone, with no sink for its carbon": [0.0062, 0.011, 0.0088, 0, 0, 0, 0.0093], "Rh from the precursor alone, if its residues can form solids, and its carbon graphite, with no barrier": [0.0062, 0.011, 0.0088, 0, 0, 0, 0.014], "atoms from AlH3(N(CH3)3) alone, in one dose after a long exposure of the clean face": [0, 1.8, 53, 970, 11000, 82000, 470000], "still_changing_in_the_last_cycle": "75 and 125 °C", "earlier_cycles_that_did_grow_where_the_last_doesn't,_if_ten_or_more": {"100 °C": 30}, "where_the_layer_swings_from_cycle_to_cycle_so_that_the_last_ones'_mean_is_given": "225 °C", "C left in broken ligands by its first dose": [0.45, 4.3, 4.7, 9.2, 12, 12, 12], "at_125_°C_where_the_cycles_give_no_growth": {"left_on_each_nm2": {"Al*": 11, "CH2CCH*": 3.9, "Al(N(CH3)3)*": 3.4, "H*": 0.77}}}, "optB88-vdW": {"outcomes": {"50 °C": "growth, with solid C favoured; the co-reactant by itself, from the clean face, goes on depositing its own metal", "75 °C": "growth, off the film's composition, with solid C favoured; the co-reactant by itself, from the clean face, goes on depositing its own metal", "100 to 150 °C": "the cycles deposit an excess of the co-reactant's metal, off the film's composition, with solid C favoured; the co-reactant by itself, from the clean face, goes on depositing its own metal", "175 to 650 °C": "the cycles deposit an excess of the co-reactant's metal, off the film's composition, with solid C favoured; a dose converts or removes nearly all of the main solid within reach, so the amounts may depend on that assumed depth; the co-reactant by itself, from the clean face, goes on depositing its own metal"}, "°C": [100, 150, 200, 250, 300, 350, 400], "Rh in a cycle": [3.6, 1.4, 5.6, 6.8, 6.2, 6.5, 7.2], "Al in a cycle": [120, 4000, 65000, 610000, 3900000, 11000000, 11000000], "Rh from the precursor alone, with no sink for its carbon": [0, 0, 0, 0, 0, 0.026, 0.028], "Rh from the precursor alone, if its residues can form solids, and its carbon graphite, with no barrier": [0, 0, 0, 0, 0, 0.029, 5.5], "atoms from AlH3(N(CH3)3) alone, in one dose after a long exposure of the clean face": [120, 4000, 65000, 610000, 3900000, 11000000, 11000000], "still_changing_in_the_last_cycle": "150 to 175 °C", "C left in broken ligands by its first dose": [0.0087, 6.9, 8.9, 12, 12, 12, 9.8]}, "RPBE": {"outcomes": {"50 °C": "no growth of RhAl, with solid C favoured; the co-reactant by itself, from the clean face, goes on depositing its own metal", "75 °C": "the cycles deposit an excess of the co-reactant's metal, with solid C favoured; the co-reactant by itself, from the clean face, goes on depositing its own metal", "100 °C": "growth, off the film's composition, with solid C favoured; the co-reactant by itself, from the clean face, goes on depositing its own metal", "125 °C": "the cycles deposit an excess of the co-reactant's metal, with solid C favoured; the co-reactant by itself, from the clean face, goes on depositing its own metal", "150 °C": "the cycles deposit an excess of the co-reactant's metal; the co-reactant by itself, from the clean face, goes on depositing its own metal", "175 to 200 °C": "the cycles deposit an excess of the co-reactant's metal, with solid C favoured; the co-reactant by itself, from the clean face, goes on depositing its own metal", "225 to 275 °C": "the cycles deposit an excess of the co-reactant's metal, off the film's composition, with solid C favoured; the co-reactant by itself, from the clean face, goes on depositing its own metal", "300 °C": "the cycles deposit an excess of the co-reactant's metal, off the film's composition, with solid C favoured; a dose converts or removes nearly all of the main solid within reach, so the amounts may depend on that assumed depth; the co-reactant by itself, from the clean face, goes on depositing its own metal", "325 to 350 °C": "the cycles deposit an excess of the co-reactant's metal, off the film's composition, with solid C favoured; the co-reactant by itself, from the clean face, goes on depositing its own metal", "375 to 525 °C": "the cycles deposit an excess of the co-reactant's metal, off the film's composition, with solid C favoured; a dose converts or removes nearly all of the main solid within reach, so the amounts may depend on that assumed depth; the co-reactant by itself, from the clean face, goes on depositing its own metal", "550 to 650 °C": "the cycles deposit an excess of the co-reactant's metal, off the film's composition; a dose converts or removes nearly all of the main solid within reach, so the amounts may depend on that assumed depth; the co-reactant by itself, from the clean face, goes on depositing its own metal"}, "°C": [100, 150, 200, 250, 300, 350, 400], "Rh in a cycle": [0.39, 0.0068, 0.14, 0.65, 3.4, 3.0, 4.7], "Al in a cycle": [25, 1000, 19000, 200000, 1400000, 7100000, 11000000], "Rh from the precursor alone, with no sink for its carbon": [0, 0, 0, 0, 0, 0.014, 0.011], "Rh from the precursor alone, if its residues can form solids, and its carbon graphite, with no barrier": [0, 0, 0, 0, 0, 0.24, 7.1], "atoms from AlH3(N(CH3)3) alone, in one dose after a long exposure of the clean face": [26, 1000, 19000, 200000, 1400000, 7100000, 11000000], "still_changing_in_the_last_cycle": "50, 100 to 125 and 300 °C", "C left in broken ligands by its first dose": [0.091, 6.6, 12, 12, 12, 12, 9.8], "at_50_°C_where_the_cycles_give_no_growth": {"left_on_each_nm2": {"Al*": 16, "Al(N(CH3)3)*": 3.4, "Rh(CH2CHCH2)(CO)*": 3.0}, "most_limiting_step": "Rh(CH2CHCH2)* → Rh(CH2CHCH)* + H*, in the dose and purge of Rh(CH2CHCH2)(CO)2. Its barrier on the bare face is 1.02 eV. Made ten times faster both ways, it raises the growth a few cycles later from 0.0015 to 0.0057, the most of 15 tried that pile up no residue. Over the last 20 of 200 more cycles the mean growth is 0.0059 with that haste, and 0.0016 without."}}, "rev-vdW-DF2, if every adsorbate crowds every other": {"50 to 100 °C": "the cycles deposit an excess of the co-reactant's metal; the co-reactant by itself, from the clean face, goes on depositing its own metal", "125 to 350 °C": "the cycles deposit an excess of the co-reactant's metal, off the film's composition; the co-reactant by itself, from the clean face, goes on depositing its own metal", "375 °C": "the cycles deposit an excess of the co-reactant's metal, off the film's composition, with solid C favoured; the co-reactant by itself, from the clean face, goes on depositing its own metal", "400 to 450 °C": "the cycles deposit an excess of the co-reactant's metal, off the film's composition, with solid C favoured; a dose converts or removes nearly all of the main solid within reach, so the amounts may depend on that assumed depth; the co-reactant by itself, from the clean face, goes on depositing its own metal", "475 to 525 °C": "unlimited growth, off the film's composition, with solid C favoured; a dose converts or removes nearly all of the main solid within reach, so the amounts may depend on that assumed depth; the co-reactant by itself, from the clean face, goes on depositing its own metal", "550 to 650 °C": "unlimited growth, off the film's composition, with solid C favoured; the co-reactant by itself, from the clean face, goes on depositing its own metal"}}, "one_simulated_cycle": {"about": "Cycle 100 of rev-vdW-DF2's simulation at 50 °C, on each nm². Only the largest amounts are given.", "doses": [{"dose": "Rh(CH2CHCH2)(CO)2", "gases_given_off_less_taken_up": {"CO(g)": 0.41, "Rh(CH2CHCH2)(CO)2(g)": -0.2, "N(CH3)3(g)": 0.1, "H2(g)": 0.05, "CH3CHCH2(g)": 0.037}, "left_after_its_purge": {"Al(N(CH3)3)*": 3.3, "Rh(CO)2*": 3.2, "Al*": 3.1, "H*": 0.77, "Al(CH2CHCH2)*": 0.17, "CO*": 0.14}, "change_in_solids": {"RhAl(s)": 0.11}}, {"dose": "AlH3(N(CH3)3)", "gases_given_off_less_taken_up": {"AlH3(N(CH3)3)(g)": -0.39, "H2(g)": 0.34, "N(CH3)3(g)": 0.28, "AlH2(CH2CHCH2)(g)": 0.17}, "left_after_its_purge": {"Al(N(CH3)3)*": 3.4, "Al*": 3.2, "Rh(CO)2*": 3.2, "H*": 0.91, "CO*": 0.28, "Rh(CH2CHCH2)(CO)*": 0.067}, "change_in_solids": {"RhAl(s)": 0.095}}], "atoms_still_piling_up_in_each_cycle": {"Al": 0.014}}, "simulated_window_up_to_400_°C": {"rev-vdW-DF2": "none", "r²SCAN+rVV10": "none", "optB88-vdW": "none", "RPBE": "none", "agreement": "No functional has one.", "rev-vdW-DF2, if every adsorbate crowds every other": "none"}}